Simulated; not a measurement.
{"formula": "Ca4Pt", "space_group": "Cmce", "property": "electric field gradients and quadrupole couplings", "method": {"name": "r²SCAN+rVV10", "program": "dft", "known_error": "These runs use's own PAW data, which differ from the ground state's."}, "notes": ["The gradients are for atoms at rest. Vzz is the tensor's principal value of largest size. A coupling is the size of eQVzz/h, for the isotope's tabulated quadrupole moment Q (Stone, IAEA, INDC(NDS)-0833, 2021). A site's number counts its element's sites in the structure's order.", "Spin–orbit coupling is left out, which can move the gradients at and beside Pt. In our tests it moved some heavy elements' by next to nothing, and Bi's in Bi₂Se₃ by over half.", "We haven't compared a gradient at Pt with measurement, so the known error doesn't cover it."], "caution": "Some of these results are doubtful; see the notes after them.", "values": {"sites": {"Ca1": {"Vzz_1e21_V_per_m2": -3.31, "asymmetry": 0.41, "isotope": "43Ca", "quadrupole_coupling_size_MHz": 3.27, "highest_NQR_line_MHz": 0.688}, "Ca2": {"Vzz_1e21_V_per_m2": -2.35, "asymmetry": 0.08, "isotope": "43Ca", "quadrupole_coupling_size_MHz": 2.32, "highest_NQR_line_MHz": 0.497}, "Pt": {"Vzz_1e21_V_per_m2": 1.67, "asymmetry": 0.39, "Vzz_axis": "towards a neighbouring Ca"}}}, "structure": {"cell": {"a": 7.936, "b": 13.825, "c": 6.592}, "sites": [["Ca", "8e", 0.25, 0.0825, 0.25], ["Ca", "8f", 0, 0.1658, 0.7594], ["Pt", "4a", 0, 0, 0]], "relaxed_in": "r²SCAN+rVV10", "starting_structure": "a calculated one from the Alexandria database"}, "ground_state": {"method": "r²SCAN+rVV10", "program": "dft", "energy_above_hull_meV_per_atom": 36, "magnetic_order": null}, "notes_on_the_results": {"notes": ["By Löwdin's projections in the DFT code, Pt's d orbitals hold 9.20 electrons, and dxy + dx²−y² − (dxz + dyz)/2 − dz² is +0.01, with z along the axis of Vzz. These counts move charge from anions to cations, so they compare only between sites with like neighbours, and to about 0.03 electron. A positive imbalance makes Vzz more positive, but uneven p orbitals, which aren't counted, often outweigh it.", "The gradient at Pt is what is left of large parts that cancel.", "At Ca1 and Ca2, a coarser mesh of k-points may change the gradient by up to a quarter, or by 0.04 × 10²¹ V/m² where it is small."]}, "run_times": {"this_property": ["r²SCAN+rVV10 single point with electric field gradients (10 atoms, 1,152 k-points): 2.6 min on 4 vCPUs (Intel Xeon).", "r²SCAN+rVV10 single point with electric field gradients on a coarser k-mesh as a check (10 atoms, 504 k-points): 2.0 min on 4 vCPUs (Intel Xeon).", "r²SCAN+rVV10 single point (10 atoms, 240 k-points): 11 s on 16 vCPUs (AMD EPYC).", "Together these used 21 vCPU-minutes."]}}